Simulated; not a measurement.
{"formula": "Fr2ZrW3O12", "space_group": "C2", "property": "point defect", "of": {"defect": "W vacancy", "site": ["W", "2b", 0, 0.4798, 0.5]}, "method": {"name": "DD-RSH-CAM supercell at one k-point, with the atoms held where r²SCAN left them after a search in PBEsol, and corrected for its size", "program": "VASP 6.6.1, with our DFT code for the band gap and the permittivities, and pydefect 0.10.1 for the correction", "known_error": "This sort of defect wasn't checked systematically, but donors' levels deeper than 0.1 eV were 0.4 eV from measured ones on average, and anion vacancies' 0.2 eV."}, "notes": ["The remaining notes are on the crystal's structure and ground state.", "Nearly all the compounds of Fr from which the hull is built are copies of like elements' compounds, so a missing competing phase is likelier than usual.", "In a wide-gap oxide of Ti, V, Nb, Ta, Mo or W, the gap in r²SCAN is typically 0 to 15% below the measured edge of absorption, by our tests."], "caution": "Some of these results are doubtful; see the notes after them.", "values": {"stable_charges": null, "transition_levels": null}, "structure": {"cell": {"a": 12.809, "b": 7.478, "c": 7.409, "beta": 124.93}, "sites": [["Fr", "4c", 0.1274, 0, 0.3775], ["Zr", "2a", 0, 0.5262, 0], ["W", "2b", 0, 0.4798, 0.5], ["W", "4c", 0.247, 0.735, 0.9796], ["O", "4c", 0.0617, 0.5257, 0.3288], ["O", "4c", 0.1214, 0.3238, 0.689], ["O", "4c", 0.1275, 0.6922, 0.6924], ["O", "4c", 0.1316, 0.3288, 0.0577], ["O", "4c", 0.1354, 0.718, 0.0659], ["O", "4c", 0.1901, 0.0125, 0.9399]], "relaxed_in": "r²SCAN", "starting_structure": "a guess, made by putting other elements into another crystal's structure, with its cell estimated from like compounds, by learned potentials and a fit to DFT's volumes"}, "ground_state": {"method": "r²SCAN", "program": "our DFT code", "energy_above_hull_meV_per_atom": 0, "magnetic_order": "none"}, "notes_on_the_results": {"notes": ["Charges from +2 to −6 were calculated, in a supercell of 72 atoms whose images lie 10.5 Å apart. There, at one mean-value k-point, away from Γ, VASP relaxed 81 defect structures with PBEsol, and then, with r²SCAN, the best at each charge that the defect held. A relaxation stops, often at its first step in the second functional, once it is predicted to gain under 4 meV more in the first or 8 meV in the second, and that gain is counted. One that runs out of steps may have up to 50 meV left. The size correction (after Kumagai and Oba) uses a static permittivity of 19 to 26 by axis. Of two sites it is on the one that is lowest at a charge of −6, by 0.32 eV in PBEsol. Its other charges were started only there, and on another site its levels may differ.", "VASP then ran DD-RSH-CAM on nine of the defect's structures and on the perfect cell, with the atoms held. Those are the states that were stable in r²SCAN or might become so, and the hybrid hasn't tested any other charge. The valence-band top is the perfect cell's highest level, moved by r²SCAN's step from its k-point to the true top, and the gap of 5.6 eV is DD-RSH-CAM's by our DFT code. These values leave out spin–orbit coupling, which narrows the ground state's gap by 0.05 eV. DD-RSH-CAM's share of exact exchange falls from 100% at short range to 23% at long range, which is the inverse of the crystal's electronic permittivity, and is half way between at 0.4 Å. Where a band edge is made of d levels whose shell isn't full, DD-RSH-CAM's gap can be far too wide: by 1 to 3 eV in the monoxides from MnO to NiO (Liu et al., 2020, J. Phys.: Condens. Matter 32, 015502). In our tests it is 0.7 eV too wide in TiO₂, whose shell is empty, and in LiCoO₂, whose cobalt has no moment, it is 6.5 eV where HSE06 gives 4.2.", "Its levels in DD-RSH-CAM aren't settled, since not every run finished soundly.", "Counting from the valence-band top, the study from r²SCAN's energies, in HSE06's gap of 4.4 eV, has (+2/+1) at 1.14 eV; (+1/−1) at 2.09 eV; (−1/−4) at 2.46 eV; (−4/−6) at 2.64 eV. That puts (+2/+1) 3.25 eV, (+1/−1) 2.30 eV, (−1/−4) 1.92 eV and (−4/−6) 1.74 eV below HSE06's conduction-band bottom.", "These further numbers aren't settled. By DD-RSH-CAM's own states, at +1, 0, −1, −2, −3, −4, −5 and −6, (+1/0) lies 2.77 eV below the conduction-band bottom, (0/−2) lies 2.28 eV below the conduction-band bottom, (−2/−4) lies 2.10 eV below the conduction-band bottom, (−4/−5) lies 2.03 eV below the conduction-band bottom and (−5/−6) lies 1.82 eV below the conduction-band bottom."]}, "run_times": {"this_property": ["Our DFT code, r²SCAN DFPT permittivity and Born charges with their ground state (18 atoms, 3×3×3 k-mesh, 4×4×4 k-mesh for the field's response in a reduced basis): 3.5 min on 16 vCPUs (Intel Xeon).", "Our DFT code, RPA@r²SCAN dielectric matrix at one q-point with its ground state (18 atoms, 4 k-points, 1,214 empty bands, 150 eV screening cutoff): 60 s on 16 vCPUs (Intel Xeon).", "Our DFT code, DD-RSH-CAM single point (18 atoms, 16 k-points): 54 s on 16 vCPUs (Intel Xeon).", "Our DFT code, DD-RSH-CAM's screened stand-in single point with band energies (18 atoms, 16 k-points, bands at 2 k-points): 2.1 min on 16 vCPUs (Intel Xeon).", "Our DFT code, r²SCAN single point (18 atoms, 3×3×3 k-mesh): 34 s on 4 vCPUs (Intel Xeon).", "Our DFT code, HSE06 single point with band energies (18 atoms, 16 k-points, bands at 2 k-points): 1.7 min on 16 vCPUs (Intel Xeon).", "Our DFT code, r²SCAN single point with band energies (18 atoms, 4×4×4 k-mesh, bands at 4 k-points): 93 s on 4 vCPUs (Intel Xeon).", "Our DFT code, r²SCAN DFPT Γ-point phonons, permittivity and Born charges with their ground state (18 atoms, 3×3×3 k-mesh, 4×4×4 k-mesh for the field's response in a reduced basis): 8.2 min on 16 vCPUs (AMD EPYC).", "pydefect, finite-size charge corrections, 92 runs: 2 to 4 s each on 4 vCPUs, summing to 3.4 min.", "Its runs, timed or not, include those on the perfect crystal, and the semilocal search for the defect's structures."]}}